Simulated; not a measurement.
{"formula": "LiTlSnS2", "space_group": "C2/m", "property": "effective masses", "method": {"name": "r²SCAN+rVV10 without spin–orbit coupling or phonons, as the bare bands' conductivity masses, averaged over each edge's carriers at 300 K", "program": "The DFT code and BoltzTraP2 26.3.1", "known_error": "In our tests against HSE06 with spin–orbit coupling, r²SCAN's mean masses were 8% off for the electrons of 12 semiconductors and 13% off for the holes of nine, which were mostly too light."}, "notes": ["The layers lie in the bc plane.", "A carrier's mass is the harmonic mean over directions.", "The distance to the next band is the least at one k-point, among the states within 0.1 eV of the edge.", "Spin–orbit coupling on its heavy atoms can change the masses markedly.", "Coordinates of k are in the reciprocal axes of the conventional cell.", "The remaining notes are on the crystal's structure and ground state.", "Without spin–orbit coupling, a narrow gap in r²SCAN+rVV10 of a compound of Sb, Te, Hg or Tl can be too wide as well as too narrow.", "With spin–orbit coupling a gap in r²SCAN+rVV10 is usually too narrow, so it needn't be nearer the real one than the gap without."], "caution": "Some of these results are doubtful; see the notes after them.", "structure": {"cell": {"a": 14.47, "b": 3.909, "c": 8.91, "beta": 103.89}, "sites": [["Li", "4i", 0.2023, 0, 0.4094], ["Tl", "4i", 0.1375, 0, 0.7508], ["Sn", "4i", 0.4403, 0, 0.8145], ["S", "4i", 0.1649, 0, 0.1305], ["S", "4i", 0.3707, 0, 0.5232]], "relaxed_in": "r²SCAN+rVV10", "starting_structure": "a calculated one from the Alexandria database"}, "values": {"electron_mass_mₑ": 0.44, "electron_masses_by_direction_mₑ": {"at 16° from a": 0.32, "along b": 0.37, "at 16° from the normal to the ab plane": 1.0}, "electron_mass_within_layers_mₑ": 0.48, "electron_density_of_states_mass_mₑ": 1.7, "effective_density_of_conduction_states_at_300_K_per_cm3": 5.5e+19, "conduction_bottom_at": "near k = (0.69, 0.48, −0.39)", "distance_to_the_next_conduction_band_eV": 0.06, "hole_mass_mₑ": 0.34, "hole_masses_by_direction_mₑ": {"at 20° from [10−1]": 0.15, "at 7° from [101]": 0.83, "along b": 1.1}, "hole_mass_within_layers_mₑ": 0.32, "hole_density_of_states_mass_mₑ": 0.59, "effective_density_of_valence_states_at_300_K_per_cm3": 1.1e+19, "valence_top_at": "zone-boundary point k = (0, 0, 0.5)", "distance_to_the_next_valence_band_eV": 0.63}, "ground_state": {"method": "r²SCAN+rVV10", "program": "dft", "energy_above_hull_meV_per_atom": 59, "magnetic_order": "none"}, "notes_on_the_results": {"notes": ["HSE06 puts the conduction bottom near k = (0.1, 0, −0.47), so the electrons' masses may differ from these."]}, "run_times": {"this_property": ["r²SCAN+rVV10 single point with band energies, 6 runs (10 atoms, 96 k-points): from 7 s (bands at 28 k-points) to 14 s (bands at 253 k-points) on 16 vCPUs (Intel Xeon), summing to 64 s.", "r²SCAN+rVV10 single point with band energies (10 atoms, 96 k-points, bands at 1 k-point): 16 s on 4 vCPUs (Intel Xeon).", "BoltzTraP2, band interpolation and Boltzmann transport (10 atoms, 4 bands, 584 irreducible k-points): 24 s on 4 vCPUs (AMD EPYC).", "Together these used 20 vCPU-minutes."]}}